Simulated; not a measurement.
{"formula": "EuFe4P12", "space_group": "Im-3", "property": "magnetic moments under pressure", "method": {"name": "r²SCAN, from cells of slightly less and more volume with the shape and atoms relaxed, at 0 K", "program": "dft", "known_error": "In our tests of r²SCAN on three strongly magnetic metals, the net moment's fall with pressure was within 12% of the measured one in two of them, but three times too small in YFe₂, and in 29 crystals whose d ln m/d ln V was 1 or more, another meta-GGA found no magnetic order in half, and typically differed by a factor of two in the rest."}, "notes": ["The remaining notes are on the crystal's structure and ground state.", "r²SCAN puts Eu's filled 4f levels too high, which narrows the gap of a compound of divalent Eu or closes it, and its volume can be 5% too small.", "r²SCAN can give a metal moments that are too large, or that the real one lacks, and can choose the wrong order."], "structure": {"cell": {"a": 7.79}, "sites": [["Eu", "2a", 0, 0, 0], ["Fe", "8c", 0.25, 0.25, 0.25], ["P", "24g", 0, 0.1496, 0.3527]], "relaxed_in": "r²SCAN", "starting_structure": "a calculated one from the Materials Project"}, "values": {"log_moment_slope_with_log_volume": 0.66, "hydrostatic_bulk_modulus_GPa": 157}, "ground_state": {"method": "r²SCAN", "program": "dft", "energy_above_hull_meV_per_atom": 0, "magnetic_order": "ferrimagnetic"}, "notes_on_the_results": {"notes": ["With 2% less and more volume (steps of 0.02 in ln V), and the shape and atoms relaxed, in the same magnetic order, the pressure changes by +3.28 and −2.99 GPa, which is a bulk modulus of 157 GPa.", "The integral of the spin density's size, which is 0.54 μB per atom, changes by −1.31% when squeezed and by +1.34% when stretched, so d ln m/d ln V is 0.66. The net moment changes by +0.019 and −0.016 μB per formula unit."]}, "run_times": {"this_property": ["r²SCAN relaxation in a fixed cell, 3 runs (17 atoms, 8×8×8 k-mesh, spin-polarised): from 19 s (2 steps) to 29 s (3 steps) on 16 vCPUs (AMD EPYC), summing to 69 s."]}}